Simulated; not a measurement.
{"formula": "Rb3Na2PbF9", "space_group": "P-3m1", "property": "relaxed structure and formation energy", "method": {"name": "r²SCAN", "program": "our DFT code", "known_error": "On oxides and halides in our tests, it missed measured formation enthalpies by 0.07 eV per atom and volumes by 1% on average. Its competing phases and elements may have used any of our builds. Put on one zero, their energies agreed within 0.13 meV per atom in nine of ten, but about one magnetic run in fifty ended in another state."}, "notes": ["A learned potential took the relaxation's first steps, and DFT finished it. No distortion of lower symmetry was looked for, except any that an order of spins or orbitals brings, so the crystal may be unstable against one.", "The values with spin–orbit coupling rest on a further run, with no atom moved. All the others leave it out. In our tests on six compounds, our DFT code and VASP differed by 0.01 eV per atom on average in the coupling's effect on the formation energy.", "The hull is built from a list of measured and predicted phases of these elements, in the same method. Most of those were relaxed by a learned potential and then loosely by DFT, which in a few left the potential's cell as it was.", "Without spin–orbit coupling, which lowers free atoms of Tl, Pb, Bi and Po, the cohesive energy is too high.", "A label such as Rb1 counts that element's sites, in the structure's order.", "The formation energy is relative to bcc Rb, bcc Na, fcc Pb and F₂ molecules.", "Our list of phases has no other structure of this formula, so none was compared.", "The gap of a halide in r²SCAN is typically 25 to 35% too narrow, by our tests."], "values": {"formation_energy_eV_per_atom": -2.726, "energy_above_hull_meV_per_atom": 25, "cohesive_energy_eV_per_atom": 3.73, "band_gap_eV": 2.06, "gap_is_direct": true, "least_direct_gap_eV": 2.06, "density_g_per_cm3": 4.38, "volume_Å3_per_atom": 17.2, "magnetic_order": "none", "formation_energy_with_spin_orbit_eV_per_atom": -2.707, "band_gap_with_spin_orbit_eV": 2.07, "least_direct_gap_with_spin_orbit_eV": 2.07, "dimensions_of_bonding": 3, "is_polar": false, "nearest_neighbours_Å": {"Pb–F": 2.07, "Na–F": 2.18, "Rb–F": 2.73}, "neighbours": {"Rb1": "12 F (6 at 3.09 and 6 at 3.18 Å) [RbF₁₂ cuboctahedron]", "Rb2": "12 F (3 at 2.73, 6 at 3.15 and 3 at 3.58 Å) and 1 Na at 3.31 Å [RbF₁₂ cuboctahedron]", "Na": "6 F (3 at 2.18 and 3 at 2.37 Å) [NaF₆ octahedron]", "Pb": "6 F at 2.07 Å [PbF₆ octahedron]", "F1": "2 Na at 2.18 Å (180° apart) and 4 Rb (2 at 2.73 and 2 at 3.09 Å)", "F2": "1 Pb at 2.07 Å, 1 Na at 2.37 Å and 4 Rb (2 at 3.15, 1 at 3.18 and 1 at 3.58 Å)"}, "shortest_distances_of_other_pairs_Å": {"Rb–Pb": 3.9}, "lowest_mixture_of_other_formulas": [{"formula": "Rb2PbF6", "space_group": "P-3m1", "share_of_atoms": 0.6, "formation_energy_eV_per_atom": -2.636, "structure_is_by_analogy": true}, {"formula": "NaF", "space_group": "Fm-3m", "share_of_atoms": 0.267, "formation_energy_eV_per_atom": -2.951, "structure_is_from": "the Materials Project"}, {"formula": "RbF", "space_group": "Fm-3m", "share_of_atoms": 0.133, "formation_energy_eV_per_atom": -2.87, "structure_is_from": "the Materials Project"}], "energy_above_that_mixture_meV_per_atom": 25}, "structure": {"cell": {"a": 6.179, "c": 7.801}, "sites": [["Rb", "1a", 0, 0, 0], ["Rb", "2d", "1/3", "2/3", 0.2649], ["Na", "2d", "1/3", "2/3", 0.8402], ["Pb", "1b", 0, 0, 0.5], ["F", "3e", 0.5, 0, 0], ["F", "6i", 0.1575, 0.8425, 0.6549]], "relaxed_in": "r²SCAN", "before_relaxation": {"source": "a calculated one from the Alexandria database", "space_group": "P-3m1", "cell": {"a": 6.322, "c": 7.992}, "sites": [["Rb", "1a", 0, 0, 0], ["Rb", "2d", "1/3", "2/3", 0.2601], ["Na", "2d", "1/3", "2/3", 0.8416], ["Pb", "1b", 0, 0, 0.5], ["F", "3e", 0.5, 0, 0], ["F", "6i", 0.1561, 0.8439, 0.6545]]}}, "notes_on_the_results": {"notes": ["Through its 6 F, Na shares corners with 3 Na (Na–F–Na 180°) and 3 Pb. Through its 6 F, Pb shares corners with 6 Na. That count leaves out Rb.", "No moments survive from a start with parallel spins.", "The band gap is direct, at Γ. The valence bands are as high at A, to within 0.01 eV."]}, "run_times": {"relaxation_and_ground_state": ["The learned potential PET-MAD, first guess at the structure, which DFT may not use (15 atoms): 22 s on 4 vCPUs (Intel Xeon).", "Our DFT code, r²SCAN single point, 3 runs (15 atoms): from 5 s (36 k-points, spin-polarised) to 11 s (36 k-points) on 4 vCPUs (AMD EPYC), summing to 24 s.", "Our DFT code, r²SCAN relaxation (15 atoms, 36 k-points, 4 steps): 7 s on 4 vCPUs (AMD EPYC).", "Our DFT code, r²SCAN single point with band energies, 2 runs (15 atoms, 36 k-points): 5 s (bands at 8 k-points) and 9 s (bands at 38 k-points) on 4 vCPUs (AMD EPYC).", "Our DFT code, r²SCAN+SOC single point with band energies (15 atoms, 36 k-points, bands at 10 k-points): 9 s on 16 vCPUs (Intel Xeon).", "Together these used 6.9 vCPU-minutes."]}}